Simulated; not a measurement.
{"formula": "NaGe2VO6", "space_group": "C2/c", "property": "magnetic ground state among collinear orders", "method": {"name": "r²SCAN+U (U = 1 eV on V)", "program": "dft", "known_error": "On oxides and halides with a U in our tests, it told rightly whether a magnet has a net moment or is an antiferromagnet in 158 of 184, missed measured ordered moments by 0.3 μB on average, and gave an order to 10 of 11 that really have none. Its competing phases and elements may have used one too. Put on one zero, their energies agreed within 0.13 meV per atom in nine of ten, but about one magnetic run in fifty ended in another state."}, "notes": ["The moments are spins alone, and a site's is that within a sphere whose radius is about 0.4 of its atom's shortest bond.", "In our tests on oxides, the gap in r²SCAN with a U missed measured ones by 0.5 eV on average, and was about as often too wide as too narrow."], "caution": "Some of these results are doubtful; see the notes after them.", "structure": {"cell": {"a": 9.982, "b": 8.795, "c": 5.477, "beta": 105.53}, "sites": [["Na", "4e", 0, 0.1911, 0.25], ["Ge", "8f", 0.2119, 0.0965, 0.7672], ["V", "4e", 0, 0.5914, 0.25], ["O", "8f", 0.1069, 0.4147, 0.1357], ["O", "8f", 0.1352, 0.2704, 0.6731], ["O", "8f", 0.1403, 0.0231, 1.004]], "relaxed_in": "r²SCAN+U (U = 1 eV on V)", "starting_structure": "a measured one from the Crystallography Open Database"}, "values": {"magnetic_order": "antiferromagnetic", "kind_of_order_is_decided_in_this_method": true, "net_moment_μB_per_formula_unit": 0.0, "site_moments_μB": {"V": [1.52, -1.52]}, "list_of_orders": [{"order": "the ground state's order (spins opposed in all of the V–V pairs at 3.19 Å and all at 5.71 Å)", "energy_meV_per_magnetic_atom": -1.5}, {"order": "spins opposed in all of the V–V pairs at 3.19 Å and half at 5.71 Å", "energy_meV_per_magnetic_atom": -0.9}, {"order": "spins opposed in half of the V–V pairs at 3.19 Å and half at 5.71 Å", "energy_meV_per_magnetic_atom": -0.8}, {"order": "spins opposed in half of the V–V pairs at 3.19 Å and all at 5.71 Å", "energy_meV_per_magnetic_atom": -0.8}, {"order": "parallel spins", "energy_meV_per_magnetic_atom": 0}]}, "measured": ["The measured magnetic order is antiferromagnetic, down to 2.5 K, by magnetic susceptibility and NMR, on a powder (Pedrini et al., arXiv:cond-mat/0402482, 2004).", "A real order can be non-collinear, or repeat over a longer distance than any of the few arrangements that are calculated."], "ground_state": {"method": "r²SCAN+U", "program": "dft", "energy_above_hull_meV_per_atom": 0}, "notes_on_the_results": {"notes": ["By their coarse meshes of k-points, the list's energies can be several meV off.", "Spins are opposed in all of the V–V pairs at 3.18 Å. The spins form alternating (001) layers, 2.6 Å apart.", "This is the lowest state found from 11 collinear starts. The list's distances and energies, per V, are from rougher runs with fewer k-points, on the structure relaxed from parallel spins. With the two compared states relaxed and with the full k-points, this state lies 3.1 meV per V below parallel spins. The list leaves out further states, from −0.1 up.", "The electrons with a U may settle in several states, and this is the lowest that a search found in this cell."]}}